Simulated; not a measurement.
{"formula": "La2MgCoAl", "space_group": "P4/mmm", "property": "magnetic ground state among collinear orders", "method": {"name": "r²SCAN", "program": "dft", "known_error": "On metals of V to Ni other than oxides and halides in our tests, it told rightly whether a magnet has a net moment or is an antiferromagnet in 82 of 96, made strong magnets' net moments 14% too large on average, and gave moments to 13 of 22 that have no magnetic order. Its competing phases and elements may have used any of our builds. Put on one zero, their energies agreed within 0.13 meV per atom in nine of ten, but about one magnetic run in fifty ended in another state."}, "notes": ["The moments are spins alone, and a site's is that within a sphere whose radius is about 0.4 of its atom's shortest bond.", "The polarisation is averaged over about 0.1 eV.", "Moments that are too large can reverse the polarisation's sign, as they do in iron.", "r²SCAN puts the magnetic metals Cr, Fe and Co too low in energy beside many of their compounds, so one that has been made can seem unstable, most of all where that element is among its competing phases.", "In our tests r²SCAN made most magnetic metals' net moments too large, a few by over half. A weak moment can be several times too large, and even a large one may not be real."], "caution": "Some of these results are doubtful; see the notes after them.", "values": {"magnetic_order": "ferromagnetic", "kind_of_order_is_decided_in_this_method": true, "net_moment_μB_per_formula_unit": 0.6, "magnetisation_T": 0.052, "site_moments_μB": {"Mg": 0.09, "Co": 0.25}, "spin_polarisation_at_fermi_level_percent": 0, "list_of_orders": [{"order": "parallel spins", "energy_meV_per_magnetic_atom": 0}, {"order": "spins opposed in all of the Co–Co pairs at 5.30 Å", "energy_meV_per_magnetic_atom": 5.0}, {"order": "no moments", "energy_meV_per_magnetic_atom": 6.0}]}, "structure": {"cell": {"a": 5.301, "c": 4.728}, "sites": [["La", "2e", 0, 0.5, 0.5], ["Mg", "1a", 0, 0, 0], ["Co", "1d", 0.5, 0.5, 0.5], ["Al", "1c", 0.5, 0.5, 0]], "relaxed_in": "r²SCAN", "starting_structure": "a calculated one from the Alexandria database"}, "ground_state": {"method": "r²SCAN", "program": "dft", "energy_above_hull_meV_per_atom": 129}, "notes_on_the_results": {"notes": ["By their coarse meshes of k-points, the list's energies can be several meV off.", "DFT often gives a metal weak moments that the real one lacks, so this one's may not be real.", "This is the lowest state found from eight collinear starts. The list's distances and energies, per Co, are from rougher runs with fewer k-points, on the structure relaxed from parallel spins. With the full k-points, and relaxed only where that promised a gain, the best other state lies 6.5 meV per Co higher."]}}